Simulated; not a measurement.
{"formula": "MnO2", "space_group": "C2/m", "property": "relaxed structure and formation energy", "method": {"name": "r²SCAN+U (U = 1.7 eV on Mn)", "program": "dft", "known_error": "On oxides and halides with a U in our tests, it missed measured formation enthalpies by 0.03 eV per atom and volumes by 1% on average. Its competing phases and elements may have used one too. Put on one zero, their energies agreed within 0.13 meV per atom in nine of ten, but about one magnetic run in fifty ended in another state."}, "notes": ["A learned potential took the relaxation's first steps, and DFT finished it. No distortion of lower symmetry was looked for, except any that an order of spins or orbitals brings, so the crystal may be unstable against one.", "The hull is built from a list of measured and predicted phases of these elements, in the same method. Most of those were relaxed by a learned potential and then loosely by DFT, which in a few left the potential's cell as it was.", "The energies of the metals with a U, and of O₂, F₂ and Cl₂, each have a shift that is fitted to measured formation enthalpies.", "A label such as Mn1 counts that element's sites, in the structure's order.", "The formation energy is relative to Mn's fitted energy and O₂'s fitted energy.", "In our tests on oxides, the gap in r²SCAN with a U missed measured ones by 0.5 eV on average, and was about as often too wide as too narrow.", "r²SCAN+U can choose the wrong magnetic order, or give one to a crystal that really has none."], "structure": {"cell": {"a": 13.619, "b": 2.87, "c": 4.467, "beta": 92.57}, "sites": [["Mn", "2a", 0, 0, 0], ["Mn", "4i", 0.3412, 0, 0.4788], ["O", "4i", 0.0994, 0, 0.3104], ["O", "4i", 0.2281, 0, 0.7148], ["O", "4i", 0.4378, 0, 0.1873]], "relaxed_in": "r²SCAN+U (U = 1.7 eV on Mn)", "before_relaxation": {"source": "a calculated one from the Materials Project", "space_group": "C2/m", "cell": {"a": 13.649, "b": 2.857, "c": 4.444, "beta": 92.09}, "sites": [["Mn", "2a", 0, 0, 0], ["Mn", "4i", 0.3411, 0, 0.4821], ["O", "4i", 0.1008, 0, 0.3033], ["O", "4i", 0.2268, 0, 0.7145], ["O", "4i", 0.4389, 0, 0.1938]]}}, "values": {"formation_energy_eV_per_atom": -1.833, "energy_above_hull_meV_per_atom": 0, "band_gap_eV": 1.16, "gap_is_direct": false, "least_direct_gap_eV": 1.41, "density_g_per_cm3": 4.97, "volume_Å3_per_atom": 9.69, "magnetic_order": "ferrimagnetic", "kind_of_order_is_decided_in_this_method": true, "net_moment_μB_per_formula_unit": 1.0, "dimensions_of_bonding": 3, "is_polar": false, "nearest_neighbours_Å": {"Mn–O": 1.88}, "neighbours": {"Mn1": "6 O (4 at 1.88 and 2 at 1.89 Å) [MnO₆ octahedron, angles 81 to 99°]", "Mn2": "6 O at 1.88 to 1.91 Å [MnO₆ octahedron, angles 81 to 100°]", "O1": "3 Mn (2 at 1.88 and 1 at 1.89 Å)", "O2": "3 Mn (2 at 1.90 and 1 at 1.91 Å)", "O3": "3 Mn (2 at 1.88 and 1 at 1.89 Å)"}, "shortest_distances_of_other_pairs_Å": {"Mn–Mn": 2.87}, "lowest_mixture_of_other_formulas": [{"formula": "Mn7O13", "space_group": "P-1", "share_of_atoms": 0.952, "formation_energy_eV_per_atom": -1.853, "structure_is_by_analogy": true}, {"formula": "O2", "share_of_atoms": 0.048}], "energy_above_that_mixture_meV_per_atom": -68}, "measured": ["Measured on MnO2 (P42/mnm): band gap 0.26 eV (powder).", "Measured on MnO2 (β, P42/mnm): band gap 0.26 eV.", "Measured on MnO2 (pyrolusite, P42/mnm): band gap 0.25 eV.", "Measured on MnO2 (pyrolusite, P42/mnm): density 5.026 g/cm³ (given as specific gravity).", "Measured on MnO2 (pyrolusite (beta, rutile type), P42/mnm): density 5 g/cm³ (approximate value).", "Measured on MnO2 (tetragonal, P42/mnm): density 5.08 g/cm³ (298 K).", "Measured on MnO2 (pyrolusite, P42/mnm): formation enthalpy -520 kJ/mol (298 K).", "Measured on MnO2 (β, P42/mnm): formation enthalpy -520 kJ/mol (298.15 K).", "Measured on MnO2 (amorphous): formation enthalpy -502.5 kJ/mol (298 K, precipitate).", "Measured: volume 9.73 Å³/atom (diffraction)."], "notes_on_the_results": {"notes": ["Through its 6 O, Mn1 shares edges with 2 Mn, and corners with 8 Mn (Mn–O–Mn 130°). Through its 6 O, Mn2 shares edges with 4 Mn, and corners with 4 Mn (Mn–O–Mn 130°).", "Another structure of this formula, a measured one (COD 1514234) in space group P4_2/mnm, lies 3 meV per atom below the crystal, which counts as a tie, and its volume is about 4% smaller.", "The relaxed crystal is itself among the listed phases, one from the Materials Project, and the Materials Project or the COD lists a sample in its space group.", "Occupations of the d shells' natural orbitals, out of 1 for each spin, with U = 1.7 eV on Mn: Mn1, majority 0.99 × 3, 0.46, 0.45 and minority 0.34, 0.32, 0.16, 0.15, 0.09; Mn2, majority 0.99 × 3, 0.49, 0.48 and minority 0.33, 0.32, 0.14, 0.13, 0.10.", "The band gap is indirect, from the zone-boundary point k = (1, 0, −0.5) to the zone-boundary point k = (0, 0, 0.5). Both edges of the gap belong to the majority spin. The least direct gap within one spin lies at a point near k = (0.4, 0, −0.43). Here k is in the reciprocal axes of the conventional cell."]}, "run_times": {"relaxation_and_ground_state": ["r²SCAN+U single point, 13 runs: from 9 s (9 atoms, 135 k-points, spin-polarised, light settings) to 13 s (18 atoms, 60 k-points, spin-polarised, light settings) on 4 vCPUs, summing to 2.6 min.", "r²SCAN+U single point, 6 runs (spin-polarised): from 6 s (18 atoms, 60 k-points, light settings) to 10 s (9 atoms, 450 k-points) on 16 vCPUs (AMD EPYC), summing to 41 s.", "r²SCAN+U relaxation, 3 runs (spin-polarised): from 9 s (9 atoms, 135 k-points, 6 steps) to 11 s (9 atoms, 135 k-points, 8 steps) on 16 vCPUs (AMD EPYC), summing to 29 s.", "r²SCAN+U single point with band energies, 3 runs (9 atoms, 450 k-points, spin-polarised): from 7 s (bands at 22 k-points) to 11 s (bands at 183 k-points) on 16 vCPUs (AMD EPYC), summing to 26 s.", "Together these used 36 vCPU-minutes."]}}